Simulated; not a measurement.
{"step": "CHCCHCHCCH2C* → CCH2CCHCHCC* + H*", "face": "Ir(100)", "about": "Part of a network of reactions for the thermal atomic layer deposition of Ir on itself. The slab was cut from the crystal at rev-vdW-DF2's lattice (a = 3.859 Å), and is 7.7 Å thick, with its lowest 60% of atoms held. In rev-vdW-DF2 its surface energy is 22% above that of the lowest face that was tried, (111). In rev-vdW-DF2's tests of this slab with Cl, CO and an adatom, a finer k-mesh than the energies' moved an energy of adsorption by up to 0.009 eV (0.5%), a wider cell (where the site was the same) by 0.02 eV (0.9%), and more held layers by 0.06 eV (3.3%), where the percentages are of those energies' mean size. This face is as it was cut. A real clean Ir(100) takes on a denser, nearly hexagonal top layer, which many adsorbates undo, and which wasn't calculated.", "method": "Plane-wave PAW DFT in our DFT code. rev-vdW-DF2 made the structures and vibrations, from starts that learned potentials proposed, and r²SCAN+rVV10, optB88-vdW and RPBE are single points on those structures. optB88-vdW is close kin to rev-vdW-DF2, so their agreement shows little, and RPBE has no dispersion, so it binds large fragments too weakly. A star marks what is adsorbed. Each fragment is alone in its cell on a clean face, where a film that grows is crowded and rough. Energies are electronic, with no zero-point energy unless they say so. The slab is Ir80, with its lowest 48 atoms held, in a cell of 1.19 nm² by 25 Å, with a dipole correction. Its k-mesh is 2×2 shifted for structures and 3×3 shifted for energies, which are extrapolated from a Gaussian smearing of 0.2 eV. Each energy had a search for lower electronic states. rev-vdW-DF2's also tested for a magnet, and the other methods have spin only where it found one. Wavenumbers are with the slab held still, so by the reduced mass the stretch of a bond to one of its atoms is too low, by up to about half where that atom is much the lighter. Reactants and products are each at their lowest found, and apart, from runs that aren't among those timed here. Atoms count as bonded within 1.22 times the sum of their covalent radii plus 0.1 Å, and hollows of different stacking aren't told apart.", "search": "The learned potential PET-MAD began 18 scans and 40 guesses with the bonds half made, and refined the lowest, which it also tried at 24 other places. Another learned potential climbed from 32 copies of the lowest tops. DFT tried 2 of the lowest paths, and a lower one may exist. Moves between sites and conformers are taken to be faster than the step. One calculator jumped between all these structures, which is the likely cause of any warning on its trajectory's energy.", "known_errors": ["Against 15 barriers of small molecules on Ru, Rh, Ir and NiAl, derived from measurements (three are those of functionals that match molecular beams, one of them RPBE), the mean absolute error was 0.41 eV (46% of the mean size) in rev-vdW-DF2, 0.50 (55%) in r²SCAN+rVV10, 0.35 (39%) in optB88-vdW and 0.16 (18%) in RPBE. On average rev-vdW-DF2 put the 7 from the gas 0.56 eV (77%) too low, the 5 splittings on the surface 0.29 eV (31%) too low and the 3 recombinations 0.28 eV (22%) too high. In rev-vdW-DF2, 29 differences between them of over 0.2 eV (0.87 on average) were 58% off, and 86% had the right sign. So rev-vdW-DF2 missed our pass mark (0.2 eV and 25%, with differences under 50% off and 85% right in sign). RPBE met it. Trends between faces are barely tested. No measured case had a halogen, a precursor or a large ligand, or was on Mo or a silicide.", "A random 162 steps were searched again on PET-MAD alone, about three times as hard and from another seed. In rev-vdW-DF2 its top was over 0.1 eV lower (about 14% of a typical barrier) in 24, and that much higher in 11. Only 10 of the lower ones were converged saddles that lead to the products, and those were at most 0.5 eV lower.", "As a test of the program alone, VASP made r²SCAN+rVV10 single points on the same structures for 1099 steps of smaller fragments without spin. Its barriers differed from our DFT code's by a mean 0.004 eV (0.6% of their mean size), and by at most 0.03."], "outcome": "The top is a saddle that was converged on DFT's forces, with a negative curvature along its mode. DFT relaxations from its two sides gave the structures before and after it. Those could stop at 0.05 eV/Å, so either may be a shelf and no true minimum.", "top_above_the_reactants_eV": {"rev-vdW-DF2": 0.98, "r²SCAN+rVV10": 0.97, "optB88-vdW": 1.04, "RPBE": 1.04, "range": "0.07 eV, 7% of their mean size (0.07 eV without RPBE)"}, "reaction_energy_eV": {"rev-vdW-DF2": 0.28, "r²SCAN+rVV10": 0.19, "optB88-vdW": 0.33, "RPBE": 0.34, "range": "0.15 eV, 53% of their mean size (0.14 eV without RPBE)", "signs": "agree"}, "rates": {"about": "By transition-state theory, at kT/h over the highest in free energy of the top and the two sides, with no tunnelling, diffusion or count of equivalent paths. Where two fragments meet, a constant is per site, and is to be multiplied by both coverages. The adsorbate's atoms vibrate harmonically on a rigid slab, with imaginary modes and those under 50 cm⁻¹ raised to that, which understates the entropy of what is loosely bound.", "°C": [200, 300, 400], "forward": {"rev-vdW-DF2_zero_point_change_to_the_top_eV": -0.14, "rev-vdW-DF2_prefactor_over_the_top_at_300_°C_per_s": "1.1e+13", "log10_rate_constant_per_s": {"rev-vdW-DF2": [4.0, 5.6, 6.8], "r²SCAN+rVV10": [4.2, 5.8, 6.9], "optB88-vdW": [3.4, 5.1, 6.4], "RPBE": [3.4, 5.1, 6.4], "range": [0.8, 0.7, 0.5], "range_without_RPBE": [0.8, 0.7, 0.5]}}, "backward": {"rev-vdW-DF2_zero_point_change_to_the_top_eV": -0.01, "rev-vdW-DF2_prefactor_over_the_top_at_300_°C_per_s": "8.5e+12", "log10_rate_constant_per_s": {"rev-vdW-DF2": [5.6, 6.9, 7.8], "r²SCAN+rVV10": [4.7, 6.2, 7.2], "optB88-vdW": [5.5, 6.9, 7.8], "RPBE": [5.5, 6.9, 7.8], "range": [0.9, 0.7, 0.6], "range_without_RPBE": [0.9, 0.7, 0.6]}}}, "in_rev-vdW-DF2": {"apart": {"CHCCHCHCCH2C*": "C to 2 Ir (×4); C to 1 Ir (×2)", "CCH2CCHCHCC*": "C to 2 Ir (×4); C to 1 Ir (×2)", "H*": "H to 2 Ir"}, "along_the_path": {"before": {"eV_against_the_top_on_the_structures_mesh": -0.96, "parting_C11–H12_Å": 1.1, "bonded": "C to 2 Ir (×4); C to 1 Ir (×2)"}, "top": {"eV_against_the_top_on_the_structures_mesh": 0.0, "parting_C11–H12_Å": 1.52, "bonded": "C to 2 Ir (×4); C to 1 Ir (×2); H to 1 Ir"}, "after": {"eV_against_the_top_on_the_structures_mesh": -0.68, "parting_C11–H12_Å": 2.98, "bonded": "C to 2 Ir (×4); C to 1 Ir (×2); H to 2 Ir"}}, "at_the_top": {"bonds_to_the_slab_Å": {"C1–Ir(s)": [1.92, 1.93], "C5–Ir(s)": [2.05, 2.21], "C6–Ir(s)": [2.3], "C8–Ir(s)": [2.17], "C10–Ir(s)": [2.02, 2.19], "C11–Ir(s)": [1.96, 2.07], "H12–Ir(s)": [1.69]}, "own_bonds_Å": {"C1–C2": 1.48, "C2–C5": 1.54, "C5–C6": 1.44, "C6–C8": 1.46, "C8–C10": 1.43, "C10–C11": 1.43}, "bader_charge_e": -0.85, "bader_charges_e": {"C1": -0.3, "C2": 0.06, "C5": -0.21, "C6": -0.06, "C8": -0.06, "C10": -0.22, "C11": -0.27}, "work_function_eV": {"clean": 5.81, "with_it": 4.89}, "d_band_centre_of_the_bonded_atoms_when_clean_eV": -2.02, "largest_move_of_a_slab_atom_Å": 0.17, "wavenumbers_cm-1": "857i 200 223 261 339 379 389 411 455 475 504 507 517 531 560 647 742 821 874 901 951 972 1066 1099 1135 1197 1236 1257 1369 1394 1409 1795 2913 2965 3012 3027", "structure_Å": "C1 0.00 0.00 1.37; C2 -0.10 0.98 2.48; H3 0.75 0.91 3.19; H4 -1.04 0.89 3.04; C5 -0.07 2.30 1.69; C6 0.90 3.25 2.17; H7 1.60 2.85 2.92; C8 0.93 4.71 2.10; H9 1.62 5.19 2.81; C10 -0.07 5.53 1.47; C11 -0.04 6.94 1.24; H12 1.18 7.66 1.80; Ir(s) -1.37 -0.39 0.09; Ir(s) 1.42 -0.38 0.12; Ir(s) -1.37 2.40 0.10; Ir(s) 1.48 2.38 0.12; Ir(s) 1.53 5.07 0.05; Ir(s) -1.44 5.07 0.06; Ir(s) -1.37 7.81 0.10; Ir(s) 1.48 7.84 0.15"}}, "run_times": ["a search for a fragment's poses with the learned potential PET-MAD (92 atoms): 832 s on 16 vCPUs (AMD EPYC).", "a search for a step's saddles with the learned potential PET-MAD (92 atoms): 455 s on 16 vCPUs (AMD EPYC).", "rev-vdW-DF2 search for a saddle and its ends in our DFT code, with the learned potential PET-MAD choosing the steps (92 atoms): 780 s on 16 vCPUs (AMD EPYC).", "rev-vdW-DF2 relaxation of a slab in our DFT code (80 atoms): 58 s on 16 vCPUs (Intel Xeon).", "rev-vdW-DF2 single point on a slab in our DFT code, with a search for lower electronic states, 3 runs (80 to 92 atoms): 29 to 790 s each on 16 vCPUs (AMD EPYC, Intel Xeon).", "r²SCAN+rVV10 single point on a slab in our DFT code, with a search for lower electronic states, 2 runs (80 to 92 atoms): 193 to 291 s each on 16 vCPUs (AMD EPYC).", "optB88-vdW single point on a slab in our DFT code, with a search for lower electronic states, 2 runs (80 to 92 atoms): 49 to 79 s each on 16 vCPUs (AMD EPYC).", "RPBE single point on a slab in our DFT code, with a search for lower electronic states, 2 runs (80 to 92 atoms): 56 to 130 s each on 16 vCPUs (AMD EPYC, Intel Xeon).", "searches for saddles and their ends with a learned potential, and not DFT (92 atoms): 19 s on one shared H100.", "rev-vdW-DF2 force constants of an adsorbate by finite differences in our DFT code, 2 runs (92 atoms): 651 to 991 s each on 16 vCPUs (AMD EPYC, Intel Xeon)."]}